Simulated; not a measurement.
{"formula": "La3ONSe2", "space_group": "C2/m", "property": "electric field gradients and quadrupole couplings", "method": {"name": "r²SCAN", "program": "dft", "known_error": "In our tests on 74 crystals, 83 quadrupole couplings of various elements lay typically 10% from the measured ones, and within 25% four times in five, though small ones can be far off."}, "notes": ["The gradients are for atoms at rest. Vzz is the tensor's principal value of largest size. A coupling is the size of eQVzz/h, for the isotope's tabulated quadrupole moment Q (Stone, IAEA, INDC(NDS)-0833, 2021). A site's number counts its element's sites in the structure's order.", "The remaining notes are on the crystal's structure and ground state.", "The gap in r²SCAN is typically 20 to 30% too narrow, by our tests."], "values": {"sites": {"La1": {"Vzz_1e21_V_per_m2": 19.0, "asymmetry": 0.21, "isotope": "139La", "quadrupole_coupling_size_MHz": 94.8, "highest_NQR_line_MHz": 20.2}, "La2": {"Vzz_1e21_V_per_m2": -6.77, "asymmetry": 0.48, "isotope": "139La", "quadrupole_coupling_size_MHz": 33.7, "highest_NQR_line_MHz": 7.05}, "La3": {"Vzz_1e21_V_per_m2": 2.16, "asymmetry": 0.12, "isotope": "139La", "quadrupole_coupling_size_MHz": 10.8, "highest_NQR_line_MHz": 2.3}, "O": {"Vzz_1e21_V_per_m2": -1.4, "asymmetry": 0.45, "isotope": "17O", "quadrupole_coupling_size_MHz": 0.868, "highest_NQR_line_MHz": 0.251}, "N": {"Vzz_1e21_V_per_m2": -1.29, "asymmetry": 0.12, "Vzz_axis": "at 31° to its shortest bond (to La)", "isotope": "14N", "quadrupole_coupling_size_MHz": 0.639, "highest_NQR_line_MHz": 0.499}, "Se1": {"Vzz_1e21_V_per_m2": 3.71, "asymmetry": 0.44}, "Se2": {"Vzz_1e21_V_per_m2": 1.72, "asymmetry": 0.13}}}, "structure": {"cell": {"a": 16.218, "b": 4.165, "c": 10.097, "beta": 94.52}, "sites": [["La", "4i", 0.0327, 0, 0.2713], ["La", "4i", 0.2044, 0, 0.6738], ["La", "4i", 0.388, 0, 0.047], ["O", "4i", 0.4721, 0, 0.8539], ["N", "4i", 0.1047, 0, 0.8165], ["Se", "4i", 0.206, 0, 0.1553], ["Se", "4i", 0.3784, 0, 0.5126]], "relaxed_in": "r²SCAN", "starting_structure": "a calculated one, made by putting other elements into a structure from the Materials Project or the Crystallography Open Database and relaxing it with the learned potential PET-OMat"}, "ground_state": {"method": "r²SCAN", "program": "dft", "energy_above_hull_meV_per_atom": 6, "magnetic_order": "none"}, "notes_on_the_results": {"notes": ["By Löwdin's projections, N's p orbital along the axis of Vzz holds 1.37 electrons, and the two across it 1.36 each on average. These counts move charge from anions to cations, so they compare only between sites with like neighbours, and to about 0.03 electron. In our tests an imbalance of under 0.2 electron followed the gradient poorly."]}, "run_times": {"this_property": ["r²SCAN single point with electric field gradients (14 atoms, 120 k-points): 10 s on 16 vCPUs (AMD EPYC).", "r²SCAN single point (14 atoms, 120 k-points): 10 s on 16 vCPUs (AMD EPYC).", "Together these used 5.3 vCPU-minutes."]}}